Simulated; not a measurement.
{"formula": "Y2NiPd", "space_group": "P2_1/m", "property": "electric field gradients and quadrupole couplings", "method": {"name": "r²SCAN", "program": "our DFT code", "known_error": "In our tests on 74 crystals, 83 quadrupole couplings of various elements lay typically 10% from the measured ones, and within 25% four times in five, though small ones can be far off."}, "notes": ["The gradients are for atoms at rest. Vzz is the tensor's principal value of largest size. A coupling is the size of eQVzz/h, for the isotope's tabulated quadrupole moment Q (Stone, IAEA, INDC(NDS)-0833, 2021). A site's number counts its element's sites in the structure's order.", "The gradient at Pd is what is left of large parts that cancel. In our repeats of gradients over 0.3 × 10²¹ V/m² that passed our other checks, our DFT code's and VASP's sizes differed by over a quarter at 3 of 36 sites of Pd and 12 of 55 of Pt.", "The gradient at Ni is less sure than the known error says. In our repeats of gradients over 0.3 × 10²¹ V/m² that passed our other checks, our DFT code's and VASP's sizes differed by over a quarter at 17 of 48 sites of Ni and 12 of 44 of Ir, against 4% of all others."], "caution": "Some of these results are doubtful; see the notes after them.", "values": {"sites": {"Y1": {"Vzz_1e21_V_per_m2": -4.14, "asymmetry": 0.75}, "Y2": {"Vzz_1e21_V_per_m2": 4.86, "asymmetry": 0.6}, "Ni": {"Vzz_1e21_V_per_m2": -4.63, "asymmetry": 0.48, "Vzz_axis": "along b", "isotope": "61Ni", "quadrupole_coupling_size_MHz": 18.1, "highest_NQR_line_MHz": 9.4}, "Pd": {"Vzz_1e21_V_per_m2": -5.06, "asymmetry": 0.78, "isotope": "105Pd", "quadrupole_coupling_size_MHz": 80.7, "highest_NQR_line_MHz": 22.1}}}, "structure": {"cell": {"a": 5.47, "b": 4.399, "c": 7.035, "beta": 90.67}, "sites": [["Y", "2e", 0.1387, 0.25, 0.307], ["Y", "2e", 0.3588, 0.25, 0.826], ["Ni", "2e", 0.8738, 0.25, 0.9666], ["Pd", "2e", 0.6517, 0.25, 0.4574]], "relaxed_in": "r²SCAN", "starting_structure": "a calculated one from the Open Quantum Materials Database"}, "ground_state": {"method": "r²SCAN", "program": "our DFT code", "energy_above_hull_meV_per_atom": 11, "magnetic_order": "none"}, "notes_on_the_results": {"notes": ["By Löwdin's projections, Ni's d orbitals hold 8.90 electrons, and dxy + dx²−y² − (dxz + dyz)/2 − dz² is +0.04, with z along the axis of Vzz. These counts move charge from anions to cations, so they compare only between sites with like neighbours, and to about 0.03 electron. A positive imbalance makes Vzz more positive, but uneven p orbitals, which aren't counted, often outweigh it.", "At Y1, Y2 and Pd, a coarser mesh of k-points may change the gradient by up to a quarter, or by 0.04 × 10²¹ V/m² where it is small."]}, "run_times": {"this_property": ["Our DFT code, r²SCAN single point with electric field gradients, 2 runs (8 atoms): 17 s (1,080 k-points) and 33 s (2,288 k-points) on 16 vCPUs (AMD EPYC).", "Our DFT code, r²SCAN single point (8 atoms, 540 k-points): 14 s on 16 vCPUs (AMD EPYC).", "Together these used 17 vCPU-minutes."]}}